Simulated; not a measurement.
{"formula": "RaLaBr4", "space_group": "C2/c", "property": "optical response and colour of a metal", "method": {"name": "r²SCAN+rVV10", "program": "dft", "known_error": "In our tests on 21 metals, its reflectance near 633 nm missed the measured one by 4 percentage points in the median, but by 19 to 28 in copper, TiN and AuAl₂, and in an earlier test by 38 in VN."}, "notes": ["The spectrum is that of independent particles, without local fields or spin–orbit coupling. The free electrons' damping isn't calculated, but taken as 0.1 eV. The transitions between bands are smeared by 0.1 eV, and their lifetimes, which would smooth peaks and dips, are left out.", "A reflectance is a flat surface's at normal incidence, and the colour is that of its mirror reflection in daylight. They and ε are means over polarisations. The film is free-standing and has that mean ε, and the sunlight is AM1.5G. The sphere is far smaller than the wavelength, and a value for a range is a mean over photon energy. The dip is the lowest clear local minimum from 390 to 750 nm, and its place is only rough.", "The lowest plasmon is taken as the first energy at which ε₁ rises through zero with an ε₂ under 2, or under 5 if that zero is sharp. The strongest peak of energy loss can lie far higher.", "The remaining notes are on the crystal's structure and ground state.", "Nearly all the compounds of Ra from which the hull is built are copies of like elements' compounds, so a missing competing phase is likelier than usual."], "caution": "The crystal's structure or ground state is in some doubt; see the notes after the results.", "values": {"unscreened_plasma_energy_of_free_electrons_eV": 1.67, "least_unscreened_plasma_energy_over_polarisations_eV": 0.05, "polarisation_of_plasmon_and_onset": "in the direction in which the crystal conducts best", "lowest_plasmon_eV": 1.13, "interband_onset_eV": 1.38, "width_of_clear_window_above_plasmon_eV": 0.26, "reflectance_percent": {"450 nm": 13, "550 nm": 14, "633 nm": 20, "650 nm": 20}, "permittivity_at_633_nm": {"ε1": 2.5, "ε2": 2.0}, "dip_in_reflectance": {"wavelength_nm": 420, "reflectance_percent": 8}, "interband_ε2": {"0.5 eV": 0.37, "0.75 eV": 0.35, "1 eV": 0.33, "1.25 eV": 0.43, "1.5 eV": 1.4, "2 eV": 1.9, "3 eV": 0.15, "5 eV": 0.13}, "colour_CIELAB": {"L*": 45, "a*": 8, "b*": 9, "C*": 12}, "sunlight_absorbed_by_an_opaque_piece_percent": 82, "daylight_through_a_10_nm_film_percent": 87, "width_of_hyperbolic_range_eV": 0.77, "absorption_of_a_small_sphere_in_water_um2_per_um3": {"400 to 700 nm": 9.0, "700 to 1350 nm": 5.7}, "mean_interband_ε2_from_800_to_2500_nm": 0.51}, "structure": {"cell": {"a": 9.796, "b": 14.202, "c": 7.031, "beta": 121.38}, "sites": [["Ra", "4e", 0, 0.1365, 0.25], ["La", "4e", 0, 0.5006, 0.25], ["Br", "8f", 0.1127, 0.3277, 0.5823], ["Br", "8f", 0.2069, 0.0639, 0.7863]], "relaxed_in": "r²SCAN+rVV10", "starting_structure": "a guess, made by putting other elements into another crystal's structure, with its cell estimated from like compounds, by learned potentials and a fit to DFT's volumes"}, "ground_state": {"method": "r²SCAN+rVV10", "program": "dft", "energy_above_hull_meV_per_atom": 1, "magnetic_order": "none"}, "notes_on_the_results": {"notes": ["The free electrons' plasma energy is 1.67 eV (2.9 along c, 0.1 perpendicular to the bc plane and 0.0 along b). The plasmon is given for light polarised in the direction in which the crystal conducts best. With the transitions between bands, the lowest plasmon lies at 1.13 eV, where that polarisation's ε₁ rises through zero and ε₂, with the free electrons' part, is 0.84.", "Up to 8 eV, the mean ε₂ of the transitions between bands has local peaks of 3.2 at 1.7 eV and 6.5 at 7.4 eV. For light polarised in the direction in which the crystal conducts best, the ε₂ of the transitions between bands first reaches 1 at 1.38 eV. It stays under 1 from the plasmon up to 1.38 eV, which is a clear window of 0.26 eV.", "At 633 nm, by axis, ε is −0.84 + 4.7i along c, 4.1 + 0.74i perpendicular to the bc plane and 4.2 + 0.53i along b. Depending on the polarisation, the reflectance runs from 12 to 35%, a contrast of 23 points.", "Between 0.5 and 5 eV, a small sphere of it in water absorbs with its most prominent peak at 0.95 eV, where its cross-section for each volume is 29 μm² per μm³ and ε is −3.4 + 1.1i for the polarisation that absorbs most. The sphere's plasmon needs ε₁ near −3.5 and a small ε₂.", "From 0.3 eV, the lowest energy that is looked at, to 1.07 eV the crystal is hyperbolic: ε₁ is negative for one polarisation and positive for another, and in both larger in size than ε₂. The loss matters least at 0.66 eV, where ε is −14 + 3.1i along c and 4.2 + 0.27i along b. Its upper end is set by the negative ε₁, and just beyond it ε is −0.79 + 0.87i along c.", "Its free electrons move almost only along one direction. Such a metal often opens a gap by a Peierls distortion, which needs a larger cell or less symmetry than the relaxation allows. r²SCAN+rVV10 misplaces the f levels of La, so the transitions from or to them are unreliable.", "The remaining notes are on the crystal's structure and ground state.", "The ground state's bands, in r²SCAN+rVV10, touch or overlap only slightly, and that functional can close a real gap."]}, "run_times": {"this_property": ["r²SCAN+rVV10 single point with independent-particle optics (12 atoms, 80 k-points, 145 empty bands, k·p interpolation between the k-points): 1.7 h on 16 vCPUs (Intel Xeon)."]}}